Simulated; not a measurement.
{"formula": "Ce2Pt2Cd", "space_group": "P4/mbm", "property": "magnetic moments under pressure", "method": {"name": "r²SCAN, from cells of slightly less and more volume with the shape and atoms relaxed, at 0 K", "program": "dft", "known_error": "In our tests of r²SCAN on three strongly magnetic metals, the net moment's fall with pressure was within 12% of the measured one in two of them, but three times too small in YFe₂, and in 29 crystals whose d ln m/d ln V was 1 or more, another meta-GGA found no magnetic order in half, and typically differed by a factor of two in the rest."}, "notes": ["The values leave out spin–orbit coupling.", "The remaining notes are on the crystal's structure and ground state.", "r²SCAN leaves the 4f electron of trivalent Ce at the Fermi level, which can make an insulator a metal. A partly filled 4f shell has several states in r²SCAN, and a calculation can end in one that is up to 0.1 eV per atom above the lowest.", "r²SCAN can give a metal moments that are too large, or that the real one lacks, and can choose the wrong order."], "caution": "Some of these results are doubtful; see the notes after them.", "structure": {"cell": {"a": 7.837, "c": 3.839}, "sites": [["Ce", "4g", 0.1709, 0.6709, 0], ["Pt", "4h", 0.3678, 0.8678, 0.5], ["Cd", "2b", 0, 0, 0.5]], "relaxed_in": "r²SCAN", "starting_structure": "a calculated one from the Materials Project"}, "values": {"log_moment_slope_with_log_volume": 1.42, "hydrostatic_bulk_modulus_GPa": 82.8}, "ground_state": {"method": "r²SCAN", "program": "dft", "energy_above_hull_meV_per_atom": 0, "magnetic_order": "antiferromagnetic", "kind_of_order_is_decided_in_this_method": false}, "notes_on_the_results": {"notes": ["With 2% less and more volume (steps of 0.02 in ln V), and the shape and atoms relaxed, in the same magnetic order, the pressure changes by +1.73 and −1.58 GPa, which is a bulk modulus of 82.8 GPa. Each 1% of volume changes a by 0.32% and c by 0.36%.", "The integral of the spin density's size, which is 0.39 μB per atom, changes by −2.95% when squeezed and by +2.73% when stretched, so d ln m/d ln V is 1.42.", "Its elastic constants didn't settle whether the structure is mechanically stable, and these results are for it with its symmetry kept.", "The remaining notes are on the crystal's structure and ground state.", "The magnetic order is undecided, since the lowest states are too close to rank with confidence.", "In its magnetic order, a distortion shifts atoms by up to 0.01 Å, which is averaged out in the structure that is given."]}, "run_times": {"this_property": ["r²SCAN relaxation in a fixed cell, 6 runs (20 atoms, 200 k-points, spin-polarised): from 5.8 min (1 step) to 9.0 min (5 steps) on 16 vCPUs (AMD EPYC), summing to 47 min."]}}